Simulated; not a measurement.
{"step": "Ir(C2H4)2(Cp)* → Ir(C2H4)(Cp)* + C2H4*", "abbreviations": {"Cp": "cyclopentadienyl, C5H5"}, "face": "IrAl(110)", "about": "Part of a network of reactions for the thermal atomic layer deposition of IrAl on itself. The slab was cut from the crystal at rev-vdW-DF2's lattice (a = 3.006 Å), and is 6.5 Å thick, with its lowest 50% of atoms held and Al and Ir outermost. In rev-vdW-DF2 it had the lowest surface energy, by only 1 to 3%, of 8 endings of 5 low-index faces that aren't polar, each in its smallest cell, at chemical potentials midway between those of the film's equilibria with its two neighbouring solids. In rev-vdW-DF2's tests of this slab with Cl, CO and an adatom, a finer k-mesh than the energies' moved an energy of adsorption by up to 0.04 eV (2.2%), a wider cell (where the site was the same) by 0.02 eV (1.0%), and more held layers by 0.08 eV (4.1%), where the percentages are of those energies' mean size.", "method": "Plane-wave PAW DFT in our DFT code. rev-vdW-DF2 made the structures and vibrations, from starts that learned potentials proposed, and r²SCAN+rVV10, optB88-vdW and RPBE are single points on those structures. optB88-vdW is close kin to rev-vdW-DF2, so their agreement shows little, and RPBE has no dispersion, so it binds large fragments too weakly. A star marks what is adsorbed. Each fragment is alone in its cell on a clean face, where a film that grows is crowded and rough. Energies are electronic, with no zero-point energy unless they say so. The slab is Al56Ir56, with its lowest 56 atoms held, in a cell of 1.79 nm² by 27.5 Å, with a dipole correction. Its k-mesh is 2×2 shifted for structures and 2×2 shifted for energies, which are extrapolated from a Gaussian smearing of 0.2 eV. Each energy had a search for lower electronic states. rev-vdW-DF2's also tested for a magnet, and the other methods have spin only where it found one. Wavenumbers are with the slab held still, so by the reduced mass the stretch of a bond to one of its atoms is too low, by up to about half where that atom is much the lighter. Reactants and products are each at their lowest found, and apart, from runs that aren't among those timed here. For a metal complex that any cycle doses, a whole silane, H2, O2, O3 and N2O, that is only among the forms in which it lands from the gas. Free molecules and solids were relaxed in rev-vdW-DF2 too, in cells and meshes of their own, and each method has one cutoff for them and the slab. Atoms count as bonded within 1.22 times the sum of their covalent radii plus 0.1 Å, and hollows of different stacking aren't told apart.", "search": "The learned potential PET-MAD began 32 scans, and refined the lowest, which it also tried at 24 other places. Another learned potential climbed from 32 copies of the lowest tops. DFT tried 4 of the lowest paths, and a lower one may exist. Moves between sites and conformers are taken to be faster than the step. One calculator jumped between all these structures, which is the likely cause of any warning on its trajectory's energy.", "known_errors": ["Against 15 barriers of small molecules on Ru, Rh, Ir and NiAl, derived from measurements (three are those of functionals that match molecular beams, one of them RPBE), the mean absolute error was 0.41 eV (46% of the mean size) in rev-vdW-DF2, 0.50 (55%) in r²SCAN+rVV10, 0.35 (39%) in optB88-vdW and 0.16 (18%) in RPBE. On average rev-vdW-DF2 put the 7 from the gas 0.56 eV (77%) too low, the 5 splittings on the surface 0.29 eV (31%) too low and the 3 recombinations 0.28 eV (22%) too high. In rev-vdW-DF2, 29 differences between them of over 0.2 eV (0.87 on average) were 58% off, and 86% had the right sign. So rev-vdW-DF2 missed our pass mark (0.2 eV and 25%, with differences under 50% off and 85% right in sign). RPBE met it. Trends between faces are barely tested. No measured case had a halogen, a precursor or a large ligand, or was on Mo or a silicide.", "In all 26 whole reactions that were checked against tabulated enthalpies (of metal halides, carbonyls and RuO₄), all four methods put the way from the gaseous precursor to the film too far uphill, by a mean 1.6 to 1.9 eV a molecule (47% to 57% of the mean size). Their spread doesn't show this error, and how it's shared among the steps is unknown.", "A random 162 steps were searched again on PET-MAD alone, about three times as hard and from another seed. In rev-vdW-DF2 its top was over 0.1 eV lower (about 14% of a typical barrier) in 24, and that much higher in 11. Only 10 of the lower ones were converged saddles that lead to the products, and those were at most 0.5 eV lower.", "As a test of the program alone, VASP made r²SCAN+rVV10 single points on the same structures for 1099 steps of smaller fragments without spin. Its barriers differed from our DFT code's by a mean 0.004 eV (0.6% of their mean size), and by at most 0.03."], "outcome": "On the lowest proposed path DFT couldn't converge this step's saddle, so the barrier is only an estimate, which may be too high or too low. The top is no stationary point: DFT relaxed it with its reacting coordinates held where PET-MAD's path was highest, and with springs on any other bond within the adsorbate that was about to part. Its distances from the slab were held too, as a first relaxation slid away from that point or was otherwise unsound. ", "reaction_energy_eV": {"rev-vdW-DF2": -2.3, "r²SCAN+rVV10": -2.63, "optB88-vdW": -2.08, "RPBE": -1.29, "range": "1.34 eV, 65% of their mean size (0.55 eV without RPBE)", "signs": "agree"}, "in_rev-vdW-DF2": {"apart": {"Ir(C2H4)2(Cp)*": "C to 1 Ir", "Ir(C2H4)(Cp)*": "Ir to 2 Al and 2 Ir; C to 1 Ir (×2); C to 1 Al and 1 Ir", "C2H4*": "C to 1 Ir (×2)"}, "at_the_top": {"bonds_to_the_slab_Å": {"C18–Ir(s)": [2.17], "H19–Ir(s)": [1.89]}, "own_bonds_Å": {"Ir1–C2": 2.08, "Ir1–C5": 2.07, "C2–C5": 1.45, "C8–C11": 1.34, "Ir1–C14": 2.29, "Ir1–C16": 2.2, "C14–C16": 1.43, "Ir1–C18": 2.3, "C16–C18": 1.46, "C18–H19": 1.22, "Ir1–C20": 2.12, "C18–C20": 1.45, "Ir1–C22": 2.13, "C14–C22": 1.43, "C20–C22": 1.47}, "bader_charge_e": 0.05, "bader_charges_e": {"Ir1": 0.45, "C2": -0.16, "C5": -0.15, "C8": -0.06, "C11": -0.09, "C14": -0.06, "C16": -0.12, "C18": -0.21, "C20": -0.08, "C22": -0.06}, "work_function_eV": {"clean": 5.18, "with_it": 4.4}, "d_band_centre_of_the_bonded_atoms_when_clean_eV": -1.7, "largest_move_of_a_slab_atom_Å": 0.16, "wavenumbers_cm-1": "7 16 26 38 40 60 75 87 105 106 123 168 178 186 207 319 361 394 475 478 542 574 689 745 759 766 786 797 804 816 841 876 883 893 907 925 942 951 982 987 1003 1041 1084 1136 1171 1177 1188 1266 1309 1319 1357 1387 1394 1413 1436 1589 1915 2968 2975 2995 3028 3060 3079 3084 3093 3106 3118 3135 3162"}}, "notes": ["Ir(C2H4)2(Cp)* is taken as it lands from the gas, with no full bond from its Ir to the slab. A form with one may be much lower, and may be the one in which it lands on another face.", "Whatever has over nine atoms other than H is in a wider cell than the rest. Each energy is taken against its own cell's clean slab.", "In RPBE the reactant lies above the free molecule at this structure, so that method's rates here mean little."], "run_times": ["a search for a fragment's poses with the learned potential PET-MAD (135 atoms): 929 s on 16 vCPUs (AMD EPYC).", "a search for a step's saddles with the learned potential PET-MAD (135 atoms): 3,322 s on 16 vCPUs (AMD EPYC).", "rev-vdW-DF2 search for a saddle and its ends in our DFT code, with the learned potential PET-MAD choosing the steps, 3 runs (135 atoms): 385 to 7,440 s each on 16 vCPUs (AMD EPYC).", "rev-vdW-DF2 relaxation of a slab in our DFT code (112 atoms): 81 s on 16 vCPUs (AMD EPYC).", "rev-vdW-DF2 single point on a slab in our DFT code, with a search for lower electronic states, 3 runs (112 to 135 atoms): 55 to 592 s each on 16 vCPUs (AMD EPYC).", "r²SCAN+rVV10 single point on a slab in our DFT code, with a search for lower electronic states, 2 runs (112 to 135 atoms): 202 to 300 s each on 16 vCPUs (AMD EPYC, Intel Xeon).", "optB88-vdW single point on a slab in our DFT code, with a search for lower electronic states, 2 runs (112 to 135 atoms): 65 to 88 s each on 16 vCPUs (AMD EPYC).", "RPBE single point on a slab in our DFT code, with a search for lower electronic states, 2 runs (112 to 135 atoms): 48 to 59 s each on 16 vCPUs (AMD EPYC).", "searches for saddles and their ends with a learned potential, and not DFT (135 atoms): 28 s on one shared H100.", "rev-vdW-DF2 relaxation of a held top in our DFT code, with the learned potential PET-MAD choosing the steps, 2 runs (135 atoms): 176 to 231 s each on 16 vCPUs (AMD EPYC, Intel Xeon).", "rev-vdW-DF2 force constants of an adsorbate by finite differences in our DFT code, 4 runs (135 atoms): 974 to 1,441 s each on 16 vCPUs (AMD EPYC, Intel Xeon)."]}